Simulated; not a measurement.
{"material": "amorphous SnO₂ on Si", "family": "amorphous insulators on silicon, germanium and other cubic channels", "design": {"channel": "Si", "host": "Sn", "guest": null, "share": 0.5, "nitrogen": 0}, "what": "one periodic stack of amorphous SnO₂ and Si(001), with two interfaces", "formula": "Sn40O96Si88", "method": "A stack is periodic, with two abrupt interfaces on Si(001), and has no native oxide, interlayer, hydrogen or fixed charge. The insulator has just enough extra anions to take the electrons of the faces' cut bonds. The insulator was melted and quenched between the faces by the learned potential PET-MAD, with every mass set to 25 u, under restraints that keep the channel whole, its back bonds free of anions, the anions apart and the film unpolarised. Then r²SCAN relaxed it for up to about eight steps at one k-point, with the channel's inner planes held, and lined up the two sides by the potentials at their atoms. The insulator's edges are medians over 6 cells of the glass alone, which PET-MAD quenched and r²SCAN relaxed. They are from PBE0 with 1/ε∞ of exact exchange, in one snapshot of PET-MAD's zero-point and 300 K vibrations. The channel's edges are HSE06's at r²SCAN's lattice, with the valence edge raised as spin–orbit coupling raises r²SCAN's. The code is our DFT code, but for the channel's lattice and spin–orbit shift and the glass's ε∞, which are VASP's.", "check_against_measurements": {"summary": "This method failed its check, against internal photoemission from one group on 12 channels and photoemission from seven groups on silicon. Between channels, a change in the insulator's conduction edge over the channel's valence edge was 0.68 eV off (root mean square), where 0.5 was allowed and predicting no change gives 0.70. A change of insulator was 0.69 eV off for electrons, against 0.64, and 0.87 for holes, against 0.92. Without silica, both were about twice as far off as predicting no change. Against internal photoemission, the conduction edges of insulators other than silica lay 0.5 eV too low on silicon, on average, and 0.5 eV too high on germanium. Barriers for holes were 0.7 eV too high on average, and Al₂O₃'s and HfO₂'s on silicon 0.9 to 2.3 eV too high. Nine of the alloy channels weren't compared, SiGe among them. The channel's gap, which the barrier for electrons subtracts, is unchecked, as are the density, the permittivity and the bonds.", "properties": {}}, "caveats": ["The potential feels no long-range field, and it sets where the ions near the interface end up, and so the interface's dipole. Melting eight pairs again in r²SCAN moved their mean barriers by up to 0.7 eV, and the standard errors leave that out.", "A stack has a gap if r²SCAN gives it over 0.3 eV at its one k-point. The others are averaged in, and the mean is unsound if they are the majority.", "By our own rule, a cell is partly crystallised if its cations' strongest Bragg peak is over half a perfect crystal's. Glassy ones have 0.15 to 0.4 of it, and some lie between.", "The hybrid's gaps of these glasses can miss those of real films by about 2 eV either way. Silica's is 9.9 eV against a measured 8.9 (Afanas'ev and Stesmans, 2000)."], "this_stack": {"electron_barrier_ev": null, "hole_barrier_ev": null, "r2scan_gap_at_one_k_point_ev": 0.048}, "mean_of_all_stacks": {"electron_barrier_ev": null, "hole_barrier_ev": null, "percent_with_a_gap": 20.0}, "partly_crystallised": false, "strongest_bragg_peak_of_the_cations": 0.296, "mean_atom_of_the_channel_faces": {"bonds_to_insulator_anions": 2.125, "bonds_to_insulator_cations": 0.0, "bonds_along_the_face": 0.0, "share_with_under_four_bonds": 0.0}, "largest_force_left_ev_angstrom": 1.246, "quench_ps": 13.8, "structure_from_learned_potential": {"lattice_angstrom": [[10.88, 0.0, 0.0], [0.0, 10.88, 0.0], [0.0, 0.0, 32.395]], "sites_fractional": [["Si", 0.0236, 0.0641, 0.4251], ["Si", 0.2515, 0.2429, 0.4123], ["Si", 0.0331, 0.5091, 0.4189], ["Si", 0.22, 0.7367, 0.4206], ["Si", 0.5317, 0.0297, 0.426], ["Si", 0.7329, 0.2435, 0.4141], ["Si", 0.4573, 0.42, 0.4449], ["Si", 0.7461, 0.7317, 0.4283], ["Si", 0.1337, 0.3782, 0.373], ["Si", 0.3835, 0.1137, 0.3776], ["Si", 0.1123, 0.8882, 0.3841], ["Si", 0.363, 0.6452, 0.3747], ["Si", 0.5979, 0.3849, 0.3825], ["Si", 0.8795, 0.1362, 0.3748], ["Si", 0.6326, 0.8736, 0.3846], ["Si", 0.8731, 0.617, 0.3823], ["Si", 0.0037, 0.2558, 0.3333], ["Si", 0.2475, 0.9943, 0.3377], ["Si", 0.9952, 0.7516, 0.3394], ["Si", 0.2571, 0.5058, 0.334], ["Si", 0.4985, 0.2497, 0.3362], ["Si", 0.7525, 0.9977, 0.3377], ["Si", 0.5076, 0.7574, 0.338], ["Si", 0.7422, 0.4986, 0.3392], ["Si", 0.125, 0.125, 0.2939], ["Si", 0.375, 0.375, 0.2939], ["Si", 0.125, 0.625, 0.2939], ["Si", 0.375, 0.875, 0.2939], ["Si", 0.625, 0.125, 0.2939], ["Si", 0.875, 0.375, 0.2939], ["Si", 0.625, 0.625, 0.2939], ["Si", 0.875, 0.875, 0.2939], ["Si", 0.0, 0.0, 0.2519], ["Si", 0.25, 0.25, 0.2519], ["Si", 0.0, 0.5, 0.2519], ["Si", 0.25, 0.75, 0.2519], ["Si", 0.5, 0.0, 0.2519], ["Si", 0.75, 0.25, 0.2519], ["Si", 0.5, 0.5, 0.2519], ["Si", 0.75, 0.75, 0.2519], ["Si", 0.125, 0.375, 0.2099], ["Si", 0.375, 0.125, 0.2099], ["Si", 0.125, 0.875, 0.2099], ["Si", 0.375, 0.625, 0.2099], ["Si", 0.625, 0.375, 0.2099], ["Si", 0.875, 0.125, 0.2099], ["Si", 0.625, 0.875, 0.2099], ["Si", 0.875, 0.625, 0.2099], ["Si", 0.0, 0.25, 0.1679], ["Si", 0.25, 0.0, 0.1679], ["Si", 0.0, 0.75, 0.1679], ["Si", 0.25, 0.5, 0.1679], ["Si", 0.5, 0.25, 0.1679], ["Si", 0.75, 0.0, 0.1679], ["Si", 0.5, 0.75, 0.1679], ["Si", 0.75, 0.5, 0.1679], ["Si", 0.125, 0.125, 0.1259], ["Si", 0.375, 0.375, 0.1259], ["Si", 0.125, 0.625, 0.1259], ["Si", 0.375, 0.875, 0.1259], ["Si", 0.625, 0.125, 0.1259], ["Si", 0.875, 0.375, 0.1259], ["Si", 0.625, 0.625, 0.1259], ["Si", 0.875, 0.875, 0.1259], ["Si", 0.9992, 0.9992, 0.084], ["Si", 0.2507, 0.2486, 0.0834], ["Si", 0.0013, 0.4949, 0.0816], ["Si", 0.2573, 0.7462, 0.0828], ["Si", 0.5021, 0.9956, 0.0826], ["Si", 0.7529, 0.2483, 0.0829], ["Si", 0.5002, 0.4994, 0.0828], ["Si", 0.7553, 0.7456, 0.0826], ["Si", 0.1259, 0.366, 0.0388], ["Si", 0.3745, 0.1209, 0.0416], ["Si", 0.126, 0.8718, 0.0441], ["Si", 0.3772, 0.6189, 0.0373], ["Si", 0.6258, 0.3716, 0.0414], ["Si", 0.8802, 0.1255, 0.0406], ["Si", 0.6288, 0.8682, 0.0408], ["Si", 0.8795, 0.6216, 0.0379], ["Si", 0.0264, 0.2188, 0.993], ["Si", 0.2305, 0.0101, 0.0011], ["Si", 0.0429, 0.7208, 0.9994], ["Si", 0.2433, 0.4946, 0.9942], ["Si", 0.476, 0.2688, 0.0003], ["Si", 0.7538, 0.9981, 0.0002], ["Si", 0.5316, 0.72, 0.9957], ["Si", 0.7345, 0.5068, 0.9975], ["Sn", 0.0301, 0.4551, 0.5199], ["Sn", 0.2469, 0.2218, 0.6754], ["Sn", 0.4028, 0.6677, 0.8133], ["O", 0.8025, 0.824, 0.7504], ["Sn", 0.0368, 0.2488, 0.592], ["O", 0.4519, 0.0228, 0.8142], ["O", 0.0479, 0.2766, 0.6816], ["O", 0.2928, 0.7651, 0.6792], ["O", 0.8346, 0.8022, 0.4614], ["O", 0.5524, 0.5594, 0.8097], ["O", 0.6601, 0.0816, 0.9735], ["O", 0.3716, 0.2012, 0.7287], ["O", 0.583, 0.3624, 0.7107], ["Sn", 0.8012, 0.4764, 0.5851], ["Sn", 0.6359, 0.5234, 0.6774], ["Sn", 0.8524, 0.2151, 0.6664], ["Sn", 0.0189, 0.4189, 0.7202], ["O", 0.5123, 0.1271, 0.566], ["O", 0.6374, 0.8561, 0.5282], ["O", 0.8756, 0.6221, 0.794], ["Sn", 0.1491, 0.9868, 0.7563], ["O", 0.7336, 0.4541, 0.8703], ["Sn", 0.2787, 0.5921, 0.6984], ["O", 0.6664, 0.1841, 0.6485], ["Sn", 0.371, 0.865, 0.9151], ["O", 0.9235, 0.3637, 0.7706], ["O", 0.2309, 0.6848, 0.8294], ["O", 0.9875, 0.1002, 0.624], ["Sn", 0.9045, 0.8461, 0.9208], ["O", 0.2471, 0.5731, 0.6299], ["O", 0.4958, 0.2398, 0.9494], ["O", 0.7135, 0.6027, 0.5425], ["O", 0.9767, 0.7357, 0.8716], ["O", 0.6412, 0.1322, 0.4287], ["Sn", 0.2663, 0.7571, 0.6162], ["Sn", 0.8069, 0.0263, 0.7489], ["Sn", 0.6292, 0.8082, 0.8895], ["O", 0.1447, 0.1542, 0.4327], ["O", 0.2664, 0.7804, 0.4664], ["O", 0.899, 0.8507, 0.5595], ["O", 0.2657, 0.4037, 0.6965], ["O", 0.972, 0.6316, 0.5239], ["Sn", 0.1226, 0.8219, 0.8509], ["O", 0.1399, 0.6096, 0.9986], ["O", 0.7717, 0.7108, 0.9149], ["O", 0.4272, 0.2042, 0.6526], ["O", 0.9623, 0.2267, 0.8509], ["O", 0.0777, 0.5962, 0.7217], ["Sn", 0.0455, 0.2361, 0.7979], ["O", 0.1923, 0.7236, 0.5594], ["O", 0.4591, 0.756, 0.8687], ["O", 0.4956, 0.0121, 0.4742], ["O", 0.8492, 0.9151, 0.9747], ["Sn", 0.3565, 0.3596, 0.9204], ["Sn", 0.0067, 0.7187, 0.5783], ["O", 0.4336, 0.3891, 0.5796], ["O", 0.1296, 0.6199, 0.4319], ["O", 0.6119, 0.0605, 0.7454], ["O", 0.4423, 0.643, 0.5387], ["O", 0.0412, 0.243, 0.5295], ["O", 0.4617, 0.5945, 0.6815], ["O", 0.7825, 0.0282, 0.8088], ["O", 0.2948, 0.8849, 0.7608], ["O", 0.0743, 0.4333, 0.582], ["Sn", 0.5704, 0.567, 0.5044], ["O", 0.502, 0.7703, 0.9481], ["O", 0.5213, 0.7743, 0.7752], ["O", 0.4331, 0.8189, 0.6107], ["O", 0.9979, 0.9656, 0.8822], ["O", 0.3038, 0.9344, 0.9662], ["Sn", 0.8782, 0.2072, 0.5002], ["Sn", 0.2904, 0.6489, 0.507], ["O", 0.2214, 0.485, 0.5242], ["O", 0.0901, 0.8285, 0.6244], ["O", 0.7006, 0.5568, 0.7372], ["Sn", 0.7929, 0.7661, 0.52], ["O", 0.6305, 0.6108, 0.9862], ["O", 0.9681, 0.486, 0.8857], ["O", 0.2767, 0.2257, 0.8878], ["O", 0.1514, 0.3508, 0.7645], ["O", 0.8392, 0.4104, 0.6929], ["O", 0.4007, 0.3258, 0.8113], ["Sn", 0.6899, 0.6881, 0.7806], ["O", 0.0168, 0.427, 0.4603], ["O", 0.2127, 0.2645, 0.6141], ["O", 0.4072, 0.5579, 0.4593], ["O", 0.8681, 0.0247, 0.6867], ["O", 0.6675, 0.6989, 0.661], ["O", 0.9492, 0.0638, 0.468], ["O", 0.2472, 0.9249, 0.8768], ["Sn", 0.6089, 0.1244, 0.9165], ["O", 0.5185, 0.9687, 0.9017], ["O", 0.4585, 0.4658, 0.8856], ["Sn", 0.364, 0.1584, 0.8392], ["O", 0.1306, 0.1112, 0.9837], ["O", 0.3422, 0.3232, 0.4436], ["Sn", 0.4655, 0.9475, 0.7591], ["O", 0.6562, 0.6486, 0.4572], ["Sn", 0.5526, 0.1765, 0.7003], ["O", 0.3699, 0.3723, 0.9888], ["Sn", 0.2629, 0.4369, 0.5874], ["O", 0.9016, 0.6053, 0.6113], ["Sn", 0.0315, 0.9635, 0.6639], ["Sn", 0.9731, 0.7357, 0.7556], ["O", 0.8552, 0.3904, 0.5326], ["Sn", 0.5718, 0.3942, 0.8438], ["O", 0.5317, 0.2156, 0.8684], ["Sn", 0.7434, 0.3726, 0.7506], ["O", 0.5547, 0.3955, 0.483], ["O", 0.9786, 0.2668, 0.9493], ["O", 0.8022, 0.2974, 0.4541], ["O", 0.9934, 0.0939, 0.7599], ["O", 0.7735, 0.1959, 0.8987], ["Sn", 0.8479, 0.6048, 0.8623], ["O", 0.3388, 0.5558, 0.7586], ["O", 0.7796, 0.4295, 0.9586], ["O", 0.871, 0.3091, 0.6118], ["O", 0.662, 0.3118, 0.7989], ["O", 0.6505, 0.4321, 0.6197], ["O", 0.0391, 0.7716, 0.9526], ["Sn", 0.502, 0.7784, 0.666], ["Sn", 0.3358, 0.3681, 0.7569], ["Sn", 0.8631, 0.073, 0.86], ["O", 0.7759, 0.2019, 0.7245], ["O", 0.7163, 0.7331, 0.8396], ["O", 0.2381, 0.4817, 0.9432], ["Sn", 0.6017, 0.0308, 0.5247], ["O", 0.4904, 0.9329, 0.6967], ["O", 0.1777, 0.0531, 0.6918], ["O", 0.0542, 0.8602, 0.7949], ["O", 0.1992, 0.1219, 0.8026], ["O", 0.7548, 0.1228, 0.532], ["Sn", 0.5398, 0.261, 0.6058], ["O", 0.0496, 0.8621, 0.7163], ["O", 0.7525, 0.9534, 0.8944], ["Sn", 0.8668, 0.3564, 0.91]]}, "structure_after_r2scan": {"lattice_angstrom": [[10.88, 0.0, 0.0], [0.0, 10.88, 0.0], [0.0, 0.0, 32.395]], "sites_fractional": [["Si", 0.0211, 0.0699, 0.4251], ["Si", 0.2514, 0.2443, 0.4128], ["Si", 0.0307, 0.5131, 0.4182], ["Si", 0.2057, 0.7473, 0.4193], ["Si", 0.531, 0.0236, 0.4235], ["Si", 0.7293, 0.2409, 0.4164], ["Si", 0.4583, 0.4264, 0.439], ["Si", 0.7495, 0.7338, 0.4246], ["Si", 0.134, 0.38, 0.3734], ["Si", 0.3809, 0.1132, 0.3775], ["Si", 0.1035, 0.8965, 0.3826], ["Si", 0.3629, 0.636, 0.3878], ["Si", 0.6018, 0.3805, 0.3819], ["Si", 0.8772, 0.1416, 0.3757], ["Si", 0.6351, 0.8747, 0.3823], ["Si", 0.872, 0.6151, 0.3799], ["Si", 0.0041, 0.2569, 0.3338], ["Si", 0.2462, 0.9953, 0.3371], ["Si", 0.9946, 0.7518, 0.3384], ["Si", 0.2611, 0.5087, 0.3365], ["Si", 0.4977, 0.2476, 0.336], ["Si", 0.7547, 0.0007, 0.3373], ["Si", 0.5025, 0.7493, 0.341], ["Si", 0.7423, 0.496, 0.3379], ["Si", 0.125, 0.125, 0.2939], ["Si", 0.375, 0.375, 0.2939], ["Si", 0.125, 0.625, 0.2939], ["Si", 0.375, 0.875, 0.2939], ["Si", 0.625, 0.125, 0.2939], ["Si", 0.875, 0.375, 0.2939], ["Si", 0.625, 0.625, 0.2939], ["Si", 0.875, 0.875, 0.2939], ["Si", 0.0, 0.0, 0.2519], ["Si", 0.25, 0.25, 0.2519], ["Si", 0.0, 0.5, 0.2519], ["Si", 0.25, 0.75, 0.2519], ["Si", 0.5, 0.0, 0.2519], ["Si", 0.75, 0.25, 0.2519], ["Si", 0.5, 0.5, 0.2519], ["Si", 0.75, 0.75, 0.2519], ["Si", 0.125, 0.375, 0.2099], ["Si", 0.375, 0.125, 0.2099], ["Si", 0.125, 0.875, 0.2099], ["Si", 0.375, 0.625, 0.2099], ["Si", 0.625, 0.375, 0.2099], ["Si", 0.875, 0.125, 0.2099], ["Si", 0.625, 0.875, 0.2099], ["Si", 0.875, 0.625, 0.2099], ["Si", 0.0, 0.25, 0.1679], ["Si", 0.25, 0.0, 0.1679], ["Si", 0.0, 0.75, 0.1679], ["Si", 0.25, 0.5, 0.1679], ["Si", 0.5, 0.25, 0.1679], ["Si", 0.75, 0.0, 0.1679], ["Si", 0.5, 0.75, 0.1679], ["Si", 0.75, 0.5, 0.1679], ["Si", 0.125, 0.125, 0.1259], ["Si", 0.375, 0.375, 0.1259], ["Si", 0.125, 0.625, 0.1259], ["Si", 0.375, 0.875, 0.1259], ["Si", 0.625, 0.125, 0.1259], ["Si", 0.875, 0.375, 0.1259], ["Si", 0.625, 0.625, 0.1259], ["Si", 0.875, 0.875, 0.1259], ["Si", 0.9976, 0.0008, 0.0837], ["Si", 0.2508, 0.2497, 0.0837], ["Si", 0.9993, 0.4986, 0.0825], ["Si", 0.2522, 0.7494, 0.0831], ["Si", 0.5, 0.9979, 0.0829], ["Si", 0.7514, 0.2501, 0.0835], ["Si", 0.4966, 0.5004, 0.0843], ["Si", 0.7509, 0.7515, 0.0828], ["Si", 0.1254, 0.3716, 0.0413], ["Si", 0.3744, 0.1238, 0.0416], ["Si", 0.1233, 0.8745, 0.043], ["Si", 0.3715, 0.6195, 0.0405], ["Si", 0.6211, 0.3739, 0.0436], ["Si", 0.8781, 0.1295, 0.041], ["Si", 0.6214, 0.8721, 0.0402], ["Si", 0.8771, 0.6271, 0.0403], ["Si", 0.0247, 0.2303, 0.9959], ["Si", 0.227, 0.0184, 0.0014], ["Si", 0.0377, 0.7203, 0.9993], ["Si", 0.2428, 0.4956, 0.9949], ["Si", 0.4741, 0.2746, 0.0008], ["Si", 0.7477, 0.0051, 0.0011], ["Si", 0.5174, 0.7212, 0.998], ["Si", 0.726, 0.517, 0.0031], ["Sn", 0.0336, 0.4531, 0.5189], ["Sn", 0.2848, 0.2144, 0.6714], ["Sn", 0.4148, 0.673, 0.8077], ["O", 0.815, 0.8408, 0.7508], ["Sn", 0.0527, 0.25, 0.5933], ["O", 0.473, 0.0254, 0.8149], ["O", 0.0517, 0.2802, 0.6775], ["O", 0.3149, 0.7634, 0.6782], ["O", 0.8477, 0.7878, 0.4585], ["O", 0.5659, 0.573, 0.812], ["O", 0.6572, 0.0962, 0.9753], ["O", 0.3979, 0.1861, 0.728], ["O", 0.5807, 0.3626, 0.72], ["Sn", 0.8079, 0.4724, 0.5856], ["Sn", 0.6664, 0.5502, 0.6768], ["Sn", 0.8615, 0.2381, 0.6706], ["Sn", 0.0464, 0.4215, 0.7168], ["O", 0.5049, 0.0814, 0.5649], ["O", 0.6516, 0.8318, 0.5194], ["O", 0.8359, 0.5957, 0.8039], ["Sn", 0.1645, 0.9912, 0.7569], ["O", 0.7205, 0.4765, 0.8813], ["Sn", 0.3079, 0.5816, 0.6913], ["O", 0.6892, 0.1942, 0.6516], ["Sn", 0.3649, 0.8634, 0.9168], ["O", 0.9546, 0.3785, 0.7685], ["O", 0.2425, 0.6575, 0.8238], ["O", 0.0265, 0.0829, 0.6135], ["Sn", 0.9034, 0.8617, 0.9205], ["O", 0.2755, 0.5768, 0.6238], ["O", 0.4957, 0.2513, 0.9495], ["O", 0.7265, 0.6039, 0.5398], ["O", 0.9684, 0.7552, 0.8686], ["O", 0.6362, 0.1294, 0.4299], ["Sn", 0.2788, 0.7651, 0.6164], ["Sn", 0.8264, 0.0385, 0.7499], ["Sn", 0.6229, 0.854, 0.8778], ["O", 0.1441, 0.1571, 0.434], ["O", 0.2545, 0.7947, 0.465], ["O", 0.9053, 0.8518, 0.5609], ["O", 0.3157, 0.3907, 0.6902], ["O", 0.9838, 0.636, 0.526], ["Sn", 0.131, 0.7851, 0.8451], ["O", 0.1385, 0.6115, 0.9989], ["O", 0.7543, 0.7483, 0.9094], ["O", 0.4549, 0.19, 0.6488], ["O", 0.9878, 0.2453, 0.8478], ["O", 0.1248, 0.5747, 0.7011], ["Sn", 0.0746, 0.2479, 0.7956], ["O", 0.1932, 0.7389, 0.5605], ["O", 0.4589, 0.7731, 0.8642], ["O", 0.4926, 0.9913, 0.4708], ["O", 0.836, 0.9209, 0.9734], ["Sn", 0.3562, 0.3641, 0.92], ["Sn", 0.0126, 0.7235, 0.5828], ["O", 0.4484, 0.3754, 0.5747], ["O", 0.1166, 0.6303, 0.4333], ["O", 0.6337, 0.0613, 0.7442], ["O", 0.4339, 0.6644, 0.5284], ["O", 0.0401, 0.2431, 0.53], ["O", 0.4882, 0.6023, 0.6767], ["O", 0.8061, 0.0531, 0.8093], ["O", 0.3113, 0.8909, 0.7622], ["O", 0.0921, 0.4323, 0.5794], ["Sn", 0.5808, 0.5988, 0.5031], ["O", 0.466, 0.7572, 0.9524], ["O", 0.5309, 0.78, 0.7699], ["O", 0.4455, 0.8252, 0.6088], ["O", 0.9833, 0.9997, 0.8925], ["O", 0.2935, 0.9534, 0.9633], ["Sn", 0.8756, 0.2003, 0.5025], ["Sn", 0.267, 0.6711, 0.5077], ["O", 0.2235, 0.497, 0.5183], ["O", 0.0992, 0.8241, 0.6286], ["O", 0.7058, 0.5682, 0.737], ["Sn", 0.8205, 0.7605, 0.5179], ["O", 0.6236, 0.6184, 0.9888], ["O", 0.9578, 0.5163, 0.8928], ["O", 0.2877, 0.2317, 0.8844], ["O", 0.1862, 0.3468, 0.7574], ["O", 0.8512, 0.4258, 0.6945], ["O", 0.4252, 0.3301, 0.8077], ["Sn", 0.7031, 0.704, 0.7796], ["O", 0.009, 0.4316, 0.4595], ["O", 0.23, 0.268, 0.6134], ["O", 0.3913, 0.5668, 0.4342], ["O", 0.89, 0.0495, 0.6859], ["O", 0.6862, 0.7312, 0.6648], ["O", 0.949, 0.0612, 0.4687], ["O", 0.2237, 0.8893, 0.8815], ["Sn", 0.6167, 0.135, 0.9171], ["O", 0.5038, 0.9804, 0.9055], ["O", 0.4508, 0.4707, 0.8837], ["Sn", 0.3844, 0.1678, 0.8371], ["O", 0.1276, 0.123, 0.9867], ["O", 0.3466, 0.3252, 0.4426], ["Sn", 0.4797, 0.9589, 0.7574], ["O", 0.6455, 0.653, 0.449], ["Sn", 0.5738, 0.1807, 0.6998], ["O", 0.366, 0.3775, 0.9911], ["Sn", 0.2824, 0.436, 0.5828], ["O", 0.9105, 0.6014, 0.6117], ["Sn", 0.0491, 0.9806, 0.6626], ["Sn", 0.9858, 0.7402, 0.7475], ["O", 0.8589, 0.3915, 0.5328], ["Sn", 0.5813, 0.4078, 0.8461], ["O", 0.5447, 0.2246, 0.8683], ["Sn", 0.7644, 0.3925, 0.7551], ["O", 0.5312, 0.435, 0.4826], ["O", 0.9818, 0.2881, 0.9529], ["O", 0.7931, 0.2926, 0.4579], ["O", 0.0156, 0.1047, 0.7598], ["O", 0.781, 0.2258, 0.9004], ["Sn", 0.8315, 0.6219, 0.8649], ["O", 0.3655, 0.5553, 0.7531], ["O", 0.7733, 0.4349, 0.9659], ["O", 0.8863, 0.3089, 0.6123], ["O", 0.6971, 0.3332, 0.8063], ["O", 0.6691, 0.4572, 0.624], ["O", 0.0215, 0.764, 0.9523], ["Sn", 0.5143, 0.794, 0.6653], ["Sn", 0.3841, 0.3676, 0.75], ["Sn", 0.8723, 0.1073, 0.8615], ["O", 0.7923, 0.2195, 0.7295], ["O", 0.7206, 0.7876, 0.833], ["O", 0.236, 0.4821, 0.9436], ["Sn", 0.5988, 0.004, 0.5212], ["O", 0.4937, 0.9507, 0.6949], ["O", 0.1979, 0.0636, 0.6904], ["O", 0.072, 0.8612, 0.7934], ["O", 0.2228, 0.128, 0.802], ["O", 0.7437, 0.1118, 0.5299], ["Sn", 0.5566, 0.2338, 0.5962], ["O", 0.0648, 0.8838, 0.7147], ["O", 0.7312, 0.0003, 0.8906], ["Sn", 0.8644, 0.3828, 0.9169]]}, "definitions": "The barrier for holes is the channel's valence edge less the insulator's, and that for electrons is the insulator's conduction edge less the channel's. By our own rule, the glass's valence edge passes over one filled level for every 20 anions, which in oxides usually puts it 0.2 to 0.7 eV under the highest, and with nitrogen can put it further. Its conduction edge passes over up to as many empty levels that are spread over fewer than ten atoms.", "notes_on_the_results": {"why_null": "Most of this design's stacks have no gap, so charge can cross their interfaces and pin the line-up. The mean barriers are left null, as are those of each stack with no gap."}, "run_times": ["r²SCAN and HSE06 on the channel's crystal in our DFT code (8 atoms): 26 s on 16 vCPUs (Intel Xeon).", "melt, quench and vibrations of the glass with PET-MAD, 6 runs (111 atoms): 838 to 2,584 s each on 4 vCPUs (AMD EPYC, Intel Xeon).", "r²SCAN relaxation of the glass in our DFT code, 6 runs (111 atoms): 96 to 337 s each on 16 vCPUs (AMD EPYC).", "levels of the glass in our DFT code, once with HSE06 and twice with dielectric-dependent PBE0, 6 runs (111 atoms): 281 to 1,157 s each on 16 vCPUs (AMD EPYC, Intel Xeon).", "melt and quench of the insulator on the channel with PET-MAD, 10 runs (224 atoms): 994 to 1,898 s each on 16 vCPUs (AMD EPYC, Intel Xeon).", "r²SCAN relaxation of the stack in our DFT code, 10 runs (224 atoms): 106 to 267 s each on 16 vCPUs (AMD EPYC, Intel Xeon)."]}